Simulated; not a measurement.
{"formula": "La5GaSe8", "space_group": "I-4", "property": "second-order optical susceptibility", "method": {"name": "r²SCAN perturbation theory to third order, for the electrons at low frequency with the ions held, on the structure from r²SCAN+rVV10", "program": "The DFT code, with our own scripts for the figures over directions", "known_error": "In our tests on CdTe, ZnGeP₂, GaAs and ZnO, whose gaps in r²SCAN are under 1.5 eV, the largest entries were 1.2, 1.2, 1.35 and 3.2 times those measured with infrared light (ZnO's by Zu et al., arXiv:2304.14532), and a smaller entry was far rougher."}, "notes": ["The response has local fields but no excitons, and keeps r²SCAN's own gap, which is about 1.5 eV on its k-mesh, though a mesh can miss the band edges.", "d is half of χ⁽²⁾, in Voigt's notation with x, y and z along a, b and c. Symmetry, and Kleinman's at low frequency, gives the entries that aren't listed, and all change sign in the inverted crystal.", "A powder's d is Kurtz and Perry's root mean square over orientations, which ignores phase matching. The largest d is a size, without its sign.", "The remaining notes are on the crystal's structure and ground state.", "The gap in r²SCAN+rVV10 is typically 20 to 30% too narrow, by our tests."], "structure": {"cell": {"a": 9.078, "c": 9.039}, "sites": [["La", "2a", 0, 0, 0], ["La", "8g", 0.1309, 0.2482, 0.6206], ["Ga", "2c", 0, 0.5, 0.25], ["Se", "8g", 0.0747, 0.1718, 0.2983], ["Se", "8g", 0.0754, 0.321, 0.9409]], "relaxed_in": "r²SCAN+rVV10", "starting_structure": "a calculated one from the Alexandria database"}, "values": {"powder_d_pm_per_V": 9.02, "largest_d_with_pump_and_harmonic_polarised_alike_pm_per_V": 12.3, "light_polarised_for_that_d": "at θ = 55° from z and φ = 39° from x", "d_pm_per_V": {"d14": 10.4, "d31": 2.31}, "refractive_indices_for_light_polarised": {"across c": 3.022, "along c": 2.97}, "miller_ratio_pm_per_V": 0.017}, "ground_state": {"method": "r²SCAN+rVV10", "program": "dft", "energy_above_hull_meV_per_atom": 37, "magnetic_order": "none"}, "notes_on_the_results": {"notes": ["Miller's ratio is the powder's d over the cube of the mean linear susceptibility. The run bounds its own numerical error at 0.01 pm/V in an entry of d."]}, "run_times": {"this_property": ["r²SCAN DFPT Raman tensors and χ⁽²⁾ with their ground state (14 atoms, 3×3×3 k-mesh, 5×5×5 k-mesh for the density and further k-points of its own for the field's response): 11 min on 16 vCPUs (Intel Xeon)."]}}